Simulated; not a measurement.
{"formula": "AgAlO2", "space_group": "P6_3/mmc", "property": "vacancy", "of": {"defect": "Ag vacancy", "charge": 0}, "method": {"name": "r²SCAN supercell, relaxed in a fixed cell", "program": "dft", "known_error": "In 25 pure metals the vacancy's energy was 0.3 eV from the measured one on average and up to 1.1 eV off, and five vacancies other than O's in compounds with a gap were 0.2 to 1.1 eV too low; no alloy or metallic compound was checked, and of magnetic compounds only two oxides, whose O vacancies were 0.3 and 0.9 eV too high."}, "notes": ["It is in a supercell of 96 atoms that repeats every 10.0 Å.", "In the compound the chemical potential of Ag is at most its element's, and wherever it is lower, the vacancy costs less by as much.", "This functional tends to spread holes that may really be localised, with a distortion and a deep level, and no starting structure was made to localise one.", "Only the neutral defect was calculated, though in a crystal with a gap a charged one may cost less.", "The remaining notes are on the crystal's structure and ground state.", "r²SCAN puts Cu's and Ag's filled d levels too high, so such a compound's gap is typically 0.8 to 1.5 eV too narrow, and can close."], "values": {"formation_energy_with_its_atom_put_in_its_element_eV": 1.45, "the_same_with_no_atom_moved_eV": 1.79, "element_as": "fcc Ag (space group Fm-3m)", "change_of_net_moment_muB": null}, "structure": {"cell": {"a": 2.88, "c": 12.26}, "sites": [["Ag", "2c", "1/3", "2/3", 0.25], ["Al", "2a", 0, 0, 0], ["O", "4f", "1/3", "2/3", 0.0779]], "relaxed_in": "r²SCAN", "starting_structure": "a measured one from the Crystallography Open Database"}, "ground_state": {"method": "r²SCAN", "program": "dft", "energy_above_hull_meV_per_atom": 0, "magnetic_order": "none"}, "notes_on_the_results": {"notes": ["Relaxing moves the nearest atoms: 2 O by 0.02 Å outwards on average.", "It has no moment in this cell, where both spins share an odd number of electrons equally, though a lone vacancy would have at least one unpaired. The crystal's gap in r²SCAN is 1.90 eV, and the vacancy leaves 1.0 holes in the valence band or near it.", "A learned potential (PET-OMat) gave DFT its first guess, and found no other low minimum by pushing the atoms around this vacancy."]}, "run_times": {"this_property": ["The learned potential PET-OMat, relaxations of a supercell with a vacancy (95 atoms, 1 defect position): 52 s on 16 vCPUs (AMD EPYC).", "r²SCAN relaxation in a fixed cell, 2 runs (2×2×2 k-mesh): 23 s (95 atoms, 4 steps) and 36 s (96 atoms, 5 steps) on 16 vCPUs (AMD EPYC).", "r²SCAN single point, 3 runs (95 atoms): from 37 s (3×3×3 k-mesh) to 2.3 min (2×2×2 k-mesh, spin-polarised) on 16 vCPUs (AMD EPYC), summing to 3.6 min.", "r²SCAN single point, 3 runs: from 5 s (8 atoms, 324 k-points) to 53 s (95 atoms, 2×2×2 k-mesh) on 4 vCPUs (AMD EPYC), summing to 63 s.", "Together these used 91 vCPU-minutes.", "Its runs, timed or not, include those on the perfect crystal, but not any shared ones behind its element's energy."]}}